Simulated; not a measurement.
{"formula": "CuAs2O4", "space_group": "P4_2/mbc", "property": "the electronic and static permittivities, Born charges and optical vibrations at Γ", "method": {"name": "the dielectric response, starting from the crystal as relaxed in BLYP", "program": "our DFT code", "run_in": "BLYP", "as_run": ["Our DFT code calculated the response to a field and the vibrations at Γ by perturbation theory in BLYP, for the relaxed crystal, in its magnetic order."], "by_quantity": ["birefringence: BLYP, of the electrons alone, at long wavelengths; in size", "refractive index: BLYP, of the electrons alone, at long wavelengths"], "in_general": "Perturbation theory gives the electronic permittivity and, except in most magnets, the Born charges. Where it can't take the ground state's functional, another stands in. Harmonic vibrations give the ions' part. Against measurements, r²SCAN's electronic permittivity was typically 5% off (HSE06's 2%), at worst 31% high or 66% low, and the top frequency 3%. Across 120 crystals, r²SCAN's static permittivity was typically 4% off below 20, and 21% above. Our DFT code gives the electrons' response and force constants. A repeat uses VASP. Our own scripts take slopes where runs give only forces or Berry phases, impose symmetry and sum rules, find the modes, and apply Gonze and Lee's formulas.", "caveats": ["In our tests r²SCAN's ε∞ was 7% above measurement in GaAs, but 29% in Cu₂O, whose band edge has d states."]}, "notes": ["Our DFT code calculated the response to a field and the vibrations at Γ by perturbation theory in BLYP, for the relaxed crystal, in its magnetic order."], "caution": "Some of these results are doubtful; see the notes after them.", "values": {"electronic_permittivity": 3.62, "static_permittivity": 7.2, "refractive_index": 1.902, "birefringence": 0.53, "lowest_optical_vibration_at_Γ_in_cm⁻¹": 11, "highest_vibration_at_Γ_without_the_longitudinal_shift_in_cm⁻¹": 720, "highest_vibration_at_Γ_with_the_longitudinal_shift_in_cm⁻¹": 720}, "structure": {"cell": {"a": 9.923, "c": 5.744}, "sites": [["Cu", "4d", 0, 0.5, 0.25], ["As", "8h", 0.1449, 0.2317, 0], ["O", "8g", 0.2372, 0.7372, 0.25], ["O", "8h", 0.0957, 0.4084, 0]], "relaxed_in": "BLYP", "starting_structure": "a measured one from the Crystallography Open Database"}, "notes_on_the_results": {"notes": ["Electronic permittivity ε∞, with the ions held: 2.92 in the plane of a and b and 5.01 along c, with a mean of 3.62. Well below the gap and above the vibrations, the mean gives a refractive index of 1.902, and the birefringence is 0.530, with the higher index for a field along c. In BLYP, whose gaps are usually too narrow, the least direct gap is only 1.06 eV, so the index and the figures that follow from it may be too large. In our tests r²SCAN's ε∞ was 7% above measurement in GaAs, but 29% in Cu₂O, whose band edge has d states.", "Born charges in e, as means over directions: Cu +1.61 (principal values +0.93, +1.65 and +2.25), As +2.54 (principal values +1.30, +2.46 and +3.87), O1 −1.94 (principal values −4.19, −1.24 and −0.38), O2 −1.41 (principal values −2.34, −1.34 and −0.56).", "Static permittivity, with the ions free and the cell held: 5.05 in the plane of a and b and 11.4 along c, with a mean of 7.17. Of the 3.55 that the ions add to the mean, 1.84 comes from the vibration at 403 cm⁻¹ (kinetic energy 85% O and 15% As) and 0.71 from that at 19 cm⁻¹ (43% As, 35% Cu and 22% O). The polar vibrations' mean frequency, weighted by what each adds and taken over inverse squares, is 41 cm⁻¹.", "Optical vibrations at Γ, without the longitudinal shift, run from 11 to 720 cm⁻¹, and number 81. The lowest one's kinetic energy is 73% As and 27% O, and the highest one's 90% O. With the field that a long polar wave brings, the polar vibrations reach 708 cm⁻¹ at most, so the highest frequency is still the 720 of one that isn't polar.", "The lowest frequency is too near zero to tell whether the crystal would distort, since for such a vibration a real one under 20 cm⁻¹ can't be told from an imaginary one."], "on_the_method": {"caveats": ["In BLYP, whose gaps are usually too narrow, the least direct gap is only 1.06 eV, so the index and the figures that follow from it may be too large.", "The lowest frequency is too near zero to tell whether the crystal would distort, since for such a vibration a real one under 20 cm⁻¹ can't be told from an imaginary one."]}}, "run_times": {"this_calculation": ["Our DFT code, BLYP DFPT Γ-point phonons, permittivity and Born charges with their ground state (28 atoms, 54 k-points, 96-point k-mesh for the field's response in a reduced basis, spin-polarised): 22 min on 32 vCPUs (AMD EPYC)."]}}